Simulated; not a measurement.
{"material": "Cmcm V₂B₃(010) on Pm-3m YPt₃(100)", "family": "joints between two conductors", "design": {"substrate": "YPt3", "film": "V2B3", "fit": 1}, "method": "One abrupt interface between two stoichiometric slabs in vacuum, at 0 K, with the film strained to the substrate. Indices are on the axes of each space group's standard setting. Each crystal was relaxed beforehand in r²SCAN+rVV10 in VASP. The learned potential PET-MAD ranked its faces and endings, and with D3 chose the arrangement, and but for magnetic metals and some other magnets set the film's thinning and inner displacements and each slab's far face, which DFT holds as they are. r²SCAN+rVV10 in our DFT code (PAW, 480 eV, dipole correction) relaxed up to 6 Å on each side of the interface, and the same atoms of each slab alone, for up to three pairs of endings. The values are those of the pair with the highest work of separation less the cost of its two cuts, which is the potential's less what the bare slabs gain in DFT.", "check_against_measurements": {"summary": "The works were compared with published values for 30 pairs. The 6 pairs of solid elements, whose values rest on estimated surface energies, were 0.27 J/m² off (root mean square), but the 24 of a metal on a carbide, nitride or boride, mostly measured as liquid drops and then raised by 28% (the median by which the solid metals' calculated surface energies exceed their liquids' measured surface tensions), were 1.3 J/m² too high on average, and their differences hardly beat predicting none (1.15 against 1.26 J/m²). The work functions of 41 faces, nearly all of elements, were 0.31 eV off, and 0.11 eV too low on average. Works between other compounds, and the distance, are unchecked. About a fifth of the library was added after this comparison: most of its magnets, ordered alloys and semimetals, every crystal of over 24 atoms, and those with Pr, Nd or a noble gas.", "properties": {"work of separation": {"bar": "missed, with an error in a change of 1.18 J/m², against a bar of 0.45 and 1.44 for predicting no change", "least_change_taken_as_resolved": "1.45 J/m²"}, "contact potential": {"bar": "missed, with an error in a change of 0.41 eV, against a bar of 0.30 and 0.82 for predicting no change", "least_change_taken_as_resolved": "0.45 eV"}}}, "warnings": ["Nothing tests how far the two crystals would react in time, or whether this interface could be grown. Other faces, endings or oxygen contents can give very different values."], "substrate": {"formula": "YPt3", "space_group": "Pm-3m", "lattice_lengths_A": [4.088, 4.088, 4.088], "face": "(100)", "cells_in_the_ending": 1, "outer_planes_before_relaxing": "Pt₂, YPt at 2.0 Å", "on_the_relaxed_bare_face": "each element's outermost atom lies at a depth of 0.0 Å for Pt and 1.9 Å for Y", "bare_work_function_eV": 5.36}, "film": {"formula": "V2B3", "space_group": "Cmcm", "lattice_lengths_A": [3.02, 18.328, 2.968], "face": "(010)", "cells_in_the_ending": 1, "outer_planes_before_relaxing": "V, B at 0.7 Å, B at 1.6 Å, V at 2.5 Å", "on_the_relaxed_bare_face": "each element's outermost atom lies at a depth of 0.0 Å for V and 0.6 Å for B", "note": "The lattice lengths are the unstrained crystal's, and the bare levels the strained film's.", "bare_work_function_eV": 4.38}, "fit": "2 cells of V₂B₃(010) on 1 of YPt₃(100), with [10-1] along [010], in 16.7 Å² and 52 atoms; the film is strained by −2.6% and −4.3% in the plane and +1.3% along its normal", "values": {"work_of_separation_J_per_m2": 6.37, "shortest_distance_across_A": 2.47, "contact_potential_eV": -0.98}, "standard_errors": {}, "definitions": {"work_of_separation_J_per_m2": "The energy to part the interface into two relaxed slabs, with the film still strained.", "shortest_distance_across_A": "The shortest distance between an atom of the substrate and one of the film.", "contact_potential_eV": "The film's work function less the substrate's, on the bare faces that join."}, "search": ["the learned potential PET-MAD, with D3's dispersion, relaxed 32 placings of 2 pairs of endings, and has a work of separation of 6.73 J/m² for this one", "YPt₃ ends, before relaxing and in one cell of its face, in Pt₂, YPt at 2.0 Å", "V₂B₃ ends, before relaxing and in one cell of its face, in V, B at 0.7 Å, B at 1.6 Å, V at 2.5 Å"], "other_endings": [], "bonding": "shortest distance across 2.47 Å (B–Pt, the film's atom first); contacts within 1.17 times their covalent radii and 0.7 Å of both atoms' shortest: B–Pt 12.0 per nm² at 2.47 Å, V–Pt 47.9 per nm² at 2.68–2.69 Å", "structure": {"cell_A": [[4.088, 0.0, 0.0], [0.0, 4.088, 0.0], [0.0, 0.0, 43.2]], "symbols": "Y Pt Pt Pt Y Pt Pt Pt Y Pt Pt Pt V B B V B B V B B V V B B V B B V B B V V B B V B B V B B V V B B V B B V B B V", "substrate_atoms": 12, "positions_from_the_learned_potential_A": [[4.09, 0.0, 7.11], [2.04, 2.05, 7.42], [0.0, 2.05, 9.3], [2.04, 0.0, 9.3], [4.09, 0.0, 11.36], [2.04, 2.05, 11.39], [0.0, 2.05, 13.41], [2.04, 4.09, 13.41], [4.09, 0.0, 15.42], [2.04, 2.05, 15.46], [4.09, 2.05, 17.6], [2.04, 0.01, 17.6], [4.09, 2.05, 36.09], [2.04, 2.05, 35.52], [1.02, 1.03, 34.56], [3.06, 1.03, 33.64], [1.02, 1.03, 32.81], [2.04, 2.05, 31.93], [4.09, 2.05, 31.07], [4.09, 0.01, 30.2], [1.02, 1.03, 29.25], [3.06, 1.03, 28.56], [1.02, 1.03, 26.91], [3.06, 1.03, 26.22], [4.09, 2.05, 25.27], [4.09, 0.01, 24.4], [4.09, 2.05, 23.55], [3.06, 1.03, 22.68], [3.06, 3.07, 21.81], [3.06, 1.03, 20.94], [4.09, 2.05, 20.04], [2.04, 2.05, 19.31], [2.04, 0.01, 36.09], [4.09, 0.01, 35.52], [3.06, 3.07, 34.56], [1.02, 3.07, 33.64], [3.06, 3.07, 32.81], [4.09, 0.01, 31.93], [2.04, 0.01, 31.07], [2.04, 2.05, 30.2], [3.06, 3.07, 29.25], [1.02, 3.07, 28.56], [3.06, 3.07, 26.91], [1.02, 3.07, 26.22], [2.04, 0.01, 25.27], [2.04, 2.05, 24.4], [2.04, 0.01, 23.55], [1.02, 3.07, 22.68], [1.02, 1.03, 21.81], [1.02, 3.07, 20.94], [2.04, 0.0, 20.04], [4.09, 0.0, 19.32]], "relaxed_positions_A": [[4.09, 0.0, 7.11], [2.04, 2.05, 7.42], [0.0, 2.05, 9.3], [2.04, 0.0, 9.3], [4.09, 0.0, 11.36], [2.04, 2.05, 11.39], [0.0, 2.05, 13.42], [2.04, 4.09, 13.42], [4.09, 0.0, 15.4], [2.04, 2.05, 15.49], [4.09, 2.05, 17.57], [2.04, 0.0, 17.57], [4.09, 2.05, 36.14], [2.04, 2.05, 35.58], [1.02, 1.03, 34.61], [3.07, 1.03, 33.7], [1.02, 1.03, 32.86], [2.04, 2.05, 31.99], [4.09, 2.05, 31.12], [4.09, 0.0, 30.25], [1.02, 1.03, 29.31], [3.06, 1.03, 28.61], [1.02, 1.03, 26.97], [3.06, 1.03, 26.27], [4.09, 2.05, 25.33], [4.09, 0.0, 24.46], [4.09, 2.05, 23.59], [3.06, 1.03, 22.7], [3.07, 3.07, 21.82], [3.06, 1.03, 20.95], [4.09, 2.05, 20.05], [2.04, 2.05, 19.31], [2.04, 0.0, 36.14], [4.09, 0.0, 35.58], [3.07, 3.07, 34.61], [1.02, 3.07, 33.7], [3.06, 3.07, 32.86], [4.09, 0.0, 31.99], [2.04, 0.0, 31.12], [2.04, 2.05, 30.25], [3.06, 3.07, 29.31], [1.02, 3.07, 28.61], [3.07, 3.07, 26.97], [1.02, 3.07, 26.27], [2.04, 0.0, 25.33], [2.04, 2.05, 24.46], [2.04, 0.0, 23.59], [1.02, 3.07, 22.7], [1.02, 1.02, 21.82], [1.02, 3.07, 20.95], [2.04, 0.0, 20.05], [4.09, 0.0, 19.32]], "largest_force_eV_per_A": 0.029}, "run_times": ["structure search with the learned potential PET-MAD and D3 (52 atoms): 124 s on 16 vCPUs (AMD EPYC).", "r²SCAN+rVV10 relaxation of a slab in our DFT code, 3 runs (12 to 52 atoms): 41 to 107 s each on 16 vCPUs (Intel Xeon).", "r²SCAN+rVV10 single point of a slab in our DFT code, 3 runs (12 to 52 atoms): 23 to 308 s each on 16 vCPUs (Intel Xeon)."]}